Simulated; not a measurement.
{"series": "Rh(cyclo[C(CH2)CHCHCHCH])* → Rh* + cyclo[C(CH2)CHCHCHCH]*, on the clean faces of conductors", "what_changes": "the face", "about": "These values are gathered from the members' own records, and the series may have further members that aren't given here. A pair of members is compared in the methods that have both. The methods disagree on it if two put it in opposite orders, each by more than any stated margin, and it's otherwise too close to tell if one is within that margin. Signs are counted likewise. A percentage is null where the mean size is within the margin. Agreement between methods doesn't show that they're right.", "quantities": [{"quantity": "the reaction's energy, in eV", "methods_and_checks": ["Plane-wave PAW DFT. rev-vdW-DF2 made the structures and vibrations, from starts that learned potentials proposed, and r²SCAN+rVV10, optB88-vdW and RPBE are single points on those structures. optB88-vdW is close kin to rev-vdW-DF2, so their agreement shows little, and RPBE has no dispersion, so it binds large fragments too weakly. A star marks what is adsorbed. Each fragment is alone in its cell on a clean face, where a film that grows is crowded and rough. Energies are electronic, with no zero-point energy unless they say so. Against 9 binding energies of H, O and small molecules on Ru, Rh and Ir, derived from measurements, the mean absolute error was 0.33 eV (29% of the mean size) in rev-vdW-DF2, 0.49 (43%) in r²SCAN+rVV10, 0.33 (29%) in optB88-vdW and 0.29 (25%) in RPBE. In rev-vdW-DF2, all of them were too strong. RPBE's error is mostly that of NH₃ and two alkanes, which it binds too weakly or not at all. In rev-vdW-DF2, 7 differences between them of over 0.2 eV (0.61 on average) were 25% off, and 100% had the right sign. So rev-vdW-DF2 missed our pass mark (0.2 eV and 25%, with differences under 50% off and 85% right in sign). Trends between faces are barely tested. No measured case had a halogen, a precursor or a large ligand, or was on Mo or a compound. In all 26 whole reactions that were checked against tabulated enthalpies (of metal halides, carbonyls and RuO₄), all four methods put the way from the gaseous precursor to the film too far uphill, by a mean 1.6 to 1.9 eV a molecule (47% to 57% of the mean size). Their spread doesn't show this error, and how it's shared among the steps is unknown."], "members": [{"member": "Rh(100)", "note": "Rh(cyclo[C(CH2)CHCHCHCH])* has a ring that lies on the slab, and holds its Rh by only one carbon, so it's well on the way to splitting.", "rev-vdW-DF2": -0.04, "r²SCAN+rVV10": -0.03, "optB88-vdW": -0.08, "RPBE": -0.09}, {"member": "Rh(111)", "note": "Rh(cyclo[C(CH2)CHCHCHCH])* has a ring that lies on the slab, and holds its Rh by only one carbon, so it's well on the way to splitting.", "rev-vdW-DF2": 0.0, "r²SCAN+rVV10": 0.04, "optB88-vdW": -0.03, "RPBE": 0.02}, {"member": "Rh(211)", "note": "Rh(cyclo[C(CH2)CHCHCHCH])* has a ring that lies on the slab, and holds its Rh by only one carbon, so it's well on the way to splitting.", "rev-vdW-DF2": 0.16, "r²SCAN+rVV10": 0.17, "optB88-vdW": 0.12, "RPBE": 0.22}], "agreement": {"margin": 0.05, "all methods but RPBE": {"on_each_member's_sign": {"agree": 1, "disagree": 0, "too_close_to_tell": 2}, "on_each_pair's_order": {"agree": 2, "disagree": 0, "too_close_to_tell": 1}}, "all methods": {"on_each_member's_sign": {"agree": 1, "disagree": 0, "too_close_to_tell": 2}, "on_each_pair's_order": {"agree": 2, "disagree": 0, "too_close_to_tell": 1}}, "r²SCAN+rVV10 against rev-vdW-DF2": {"on_each_member's_sign": {"agree": 1, "disagree": 0, "too_close_to_tell": 2}, "on_each_pair's_order": {"agree": 2, "disagree": 0, "too_close_to_tell": 1}, "mean_difference": 0.02, "mean_absolute_difference_as_percent_of_the_mean_size": 30.0, "mean_absolute_difference_in_changes_between_members_as_percent_of_their_mean_size": 15.0}, "optB88-vdW against rev-vdW-DF2": {"on_each_member's_sign": {"agree": 1, "disagree": 0, "too_close_to_tell": 2}, "on_each_pair's_order": {"agree": 2, "disagree": 0, "too_close_to_tell": 1}, "mean_difference": -0.0367, "mean_absolute_difference_as_percent_of_the_mean_size": 55.0, "mean_absolute_difference_in_changes_between_members_as_percent_of_their_mean_size": 5.0}, "RPBE against rev-vdW-DF2": {"on_each_member's_sign": {"agree": 1, "disagree": 0, "too_close_to_tell": 2}, "on_each_pair's_order": {"agree": 2, "disagree": 0, "too_close_to_tell": 1}, "mean_difference": 0.01, "mean_absolute_difference_as_percent_of_the_mean_size": 65.0, "mean_absolute_difference_in_changes_between_members_as_percent_of_their_mean_size": 55.0}}}, {"quantity": "the barrier, as the rise from the reactants to the highest of them, the top and the products, in eV", "methods_and_checks": ["Plane-wave PAW DFT. rev-vdW-DF2 made the structures and vibrations, from starts that learned potentials proposed, and r²SCAN+rVV10, optB88-vdW and RPBE are single points on those structures. optB88-vdW is close kin to rev-vdW-DF2, so their agreement shows little, and RPBE has no dispersion, so it binds large fragments too weakly. A star marks what is adsorbed. Each fragment is alone in its cell on a clean face, where a film that grows is crowded and rough. Energies are electronic, with no zero-point energy unless they say so. Against 15 barriers of small molecules on Ru, Rh, Ir and NiAl, derived from measurements (three are those of functionals that match molecular beams, one of them RPBE), the mean absolute error was 0.41 eV (46% of the mean size) in rev-vdW-DF2, 0.50 (55%) in r²SCAN+rVV10, 0.35 (39%) in optB88-vdW and 0.16 (18%) in RPBE. On average rev-vdW-DF2 put the 7 from the gas 0.56 eV (77%) too low, the 5 splittings on the surface 0.29 eV (31%) too low and the 3 recombinations 0.28 eV (22%) too high. In rev-vdW-DF2, 29 differences between them of over 0.2 eV (0.87 on average) were 58% off, and 86% had the right sign. So rev-vdW-DF2 missed our pass mark (0.2 eV and 25%, with differences under 50% off and 85% right in sign). RPBE met it. Trends between faces are barely tested. No measured case had a halogen, a precursor or a large ligand, or was on Mo or a silicide. In all 26 whole reactions that were checked against tabulated enthalpies (of metal halides, carbonyls and RuO₄), all four methods put the way from the gaseous precursor to the film too far uphill, by a mean 1.6 to 1.9 eV a molecule (47% to 57% of the mean size). Their spread doesn't show this error, and how it's shared among the steps is unknown."], "members": [{"member": "Rh(100)", "note": "Rh(cyclo[C(CH2)CHCHCHCH])* has a ring that lies on the slab, and holds its Rh by only one carbon, so it's well on the way to splitting.", "rev-vdW-DF2": 0.69, "r²SCAN+rVV10": 0.65, "optB88-vdW": 0.7, "RPBE": 0.75}, {"member": "Rh(111)", "note": "Rh(cyclo[C(CH2)CHCHCHCH])* has a ring that lies on the slab, and holds its Rh by only one carbon, so it's well on the way to splitting. On a rigid slab the saddle has no imaginary mode, so its lowest one is left out of the rates.", "rev-vdW-DF2": 0.4, "r²SCAN+rVV10": 0.41, "optB88-vdW": 0.39, "RPBE": 0.47}, {"member": "Rh(211)", "note": "Rh(cyclo[C(CH2)CHCHCHCH])* has a ring that lies on the slab, and holds its Rh by only one carbon, so it's well on the way to splitting.", "rev-vdW-DF2": 0.48, "r²SCAN+rVV10": 0.49, "optB88-vdW": 0.48, "RPBE": 0.51}], "agreement": {"margin": 0.05, "all methods but RPBE": {"on_each_member's_sign": {"agree": 3, "disagree": 0}, "on_each_pair's_order": {"agree": 3, "disagree": 0}}, "all methods": {"on_each_member's_sign": {"agree": 3, "disagree": 0}, "on_each_pair's_order": {"agree": 2, "disagree": 0, "too_close_to_tell": 1}}, "r²SCAN+rVV10 against rev-vdW-DF2": {"on_each_member's_sign": {"agree": 3, "disagree": 0}, "on_each_pair's_order": {"agree": 3, "disagree": 0}, "mean_difference": -0.00667, "mean_absolute_difference_as_percent_of_the_mean_size": 3.8, "mean_absolute_difference_in_changes_between_members_as_percent_of_their_mean_size": 17.2}, "optB88-vdW against rev-vdW-DF2": {"on_each_member's_sign": {"agree": 3, "disagree": 0}, "on_each_pair's_order": {"agree": 3, "disagree": 0}, "mean_difference": 0.0, "mean_absolute_difference_as_percent_of_the_mean_size": 1.3, "mean_absolute_difference_in_changes_between_members_as_percent_of_their_mean_size": 6.9}, "RPBE against rev-vdW-DF2": {"on_each_member's_sign": {"agree": 3, "disagree": 0}, "on_each_pair's_order": {"agree": 2, "disagree": 0, "too_close_to_tell": 1}, "mean_difference": 0.0533, "mean_absolute_difference_as_percent_of_the_mean_size": 10.2, "mean_absolute_difference_in_changes_between_members_as_percent_of_their_mean_size": 13.8}}}]}